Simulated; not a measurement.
{"series": "A free film of a compound in the phase antipolar orthorhombic (Pbca) with (001) faces, 6 layers of cations thick, at +3% biaxial strain, bare", "what_changes": "the compound", "about": "These values are gathered from the members' own records, and the series may have further members that aren't given here. A pair of members is compared in the methods that have both. The methods disagree on it if two put it in opposite orders, each by more than any stated margin, and it's otherwise too close to tell if one is within that margin. Signs are counted likewise. A percentage is null where the mean size is within the margin. Agreement between methods doesn't show that they're right.", "quantities": [{"quantity": "the mean surface energy of its two faces, in J/m²", "methods_and_checks": ["Single points, in VASP unless another code is named, on r²SCAN+rVV10 structures that the learned potential PET-MAD searched, at 0 K with static nuclei. One-shot HSE06 is HSE06's energy and levels on r²SCAN+rVV10's orbitals, without self-consistency. r²SCAN+rVV10's bare surface energies, as means over Wulff shapes, against 17 measured on oxides, nearly all by calorimetry on powders: 28% off on average (our mark is 25%), and 7 are too large in size; the changes between them are 79% off (mark 50%), and 37 of 49 go the right way. This missed our marks. The measurements disagree too: monoclinic ZrO2 has 3.45 J/m² by its heat of solution (Radha et al., 2009), and 1.93 by that of adsorbing water (Drazin and Castro, 2015). r²SCAN+rVV10's shifts of the outer atoms, against 18 from diffraction on TiO2, Al2O3, MgO and ZnO: 64% off on average (our mark is 40%), and 12 are too large in size; 16 of 18 have the right sign. This missed our marks. A search with twice the effort, from another seed, found a lower form, by over 0.02 J/m², in 0 of 40 bare films that keep their phase. The largest gain was 0.00 J/m², or 0% of their mean surface energy. The records give the forms so found, but a film with no such start may have missed as much."], "members": [{"member": "HfO2", "note": "A film that we count as having left this phase is 0.19 J/m² lower in r²SCAN+rVV10. Any faces with which it leaves its phase are passed over, so its faces needn't be those that it has at other thicknesses. It was cut through a plane of cations, which left at least one face grooved or stepped, with its outer plane only partly filled. Its layers here are equal groups of cations in order of their heights as cut, and one may span two planes. At this strain one or both faces take another form than the unstrained film's, with nearly the same energy. That, and not the strain itself, is the main cause of the change in its levels.", "r²SCAN+rVV10": 2.031, "r²SCAN": 1.775, "PBEsol": 1.638, "LDA": 1.844, "one-shot HSE06": 1.61}, {"member": "ZrO2", "note": "A film that we count as having left this phase is 0.20 J/m² lower in r²SCAN+rVV10. Any faces with which it leaves its phase are passed over, so its faces needn't be those that it has at other thicknesses. It was cut through a plane of cations, which left at least one face grooved or stepped, with its outer plane only partly filled. Its layers here are equal groups of cations in order of their heights as cut, and one may span two planes.", "r²SCAN+rVV10": 1.825, "r²SCAN": 1.578, "PBEsol": 1.439, "LDA": 1.66, "one-shot HSE06": 1.442}, {"member": "Hf0.5Zr0.5O2", "note": "A film that we count as having left this phase is 0.21 J/m² lower in r²SCAN+rVV10. Any faces with which it leaves its phase are passed over, so its faces needn't be those that it has at other thicknesses. It was cut through a plane of cations, which left at least one face grooved or stepped, with its outer plane only partly filled. Its layers here are equal groups of cations in order of their heights as cut, and one may span two planes.", "r²SCAN+rVV10": 1.929, "r²SCAN": 1.672, "PBEsol": 1.531, "LDA": 1.749, "one-shot HSE06": 1.525}], "agreement": {"margin": 0.02, "all methods": {"on_each_member's_sign": {"agree": 3, "disagree": 0}, "on_each_pair's_order": {"agree": 3, "disagree": 0}}, "r²SCAN against r²SCAN+rVV10": {"on_each_member's_sign": {"agree": 3, "disagree": 0}, "on_each_pair's_order": {"agree": 3, "disagree": 0}, "mean_difference": -0.253, "mean_absolute_difference_as_percent_of_the_mean_size": 13.1, "mean_absolute_difference_in_changes_between_members_as_percent_of_their_mean_size": 4.9}, "PBEsol against r²SCAN+rVV10": {"on_each_member's_sign": {"agree": 3, "disagree": 0}, "on_each_pair's_order": {"agree": 3, "disagree": 0}, "mean_difference": -0.392, "mean_absolute_difference_as_percent_of_the_mean_size": 20.3, "mean_absolute_difference_in_changes_between_members_as_percent_of_their_mean_size": 5.8}, "LDA against r²SCAN+rVV10": {"on_each_member's_sign": {"agree": 3, "disagree": 0}, "on_each_pair's_order": {"agree": 3, "disagree": 0}, "mean_difference": -0.177, "mean_absolute_difference_as_percent_of_the_mean_size": 9.2, "mean_absolute_difference_in_changes_between_members_as_percent_of_their_mean_size": 10.7}, "one-shot HSE06 against r²SCAN+rVV10": {"on_each_member's_sign": {"agree": 3, "disagree": 0}, "on_each_pair's_order": {"agree": 3, "disagree": 0}, "mean_difference": -0.403, "mean_absolute_difference_as_percent_of_the_mean_size": 20.9, "mean_absolute_difference_in_changes_between_members_as_percent_of_their_mean_size": 18.4}}}, {"quantity": "the film's energy over the compound's usual crystal, in meV per cation", "methods_and_checks": ["Single points, in VASP unless another code is named, on r²SCAN+rVV10 structures that the learned potential PET-MAD searched, at 0 K with static nuclei. One-shot HSE06 is HSE06's energy and levels on r²SCAN+rVV10's orbitals, without self-consistency. r²SCAN+rVV10's bare surface energies, as means over Wulff shapes, against 17 measured on oxides, nearly all by calorimetry on powders: 28% off on average (our mark is 25%), and 7 are too large in size; the changes between them are 79% off (mark 50%), and 37 of 49 go the right way. This missed our marks. The measurements disagree too: monoclinic ZrO2 has 3.45 J/m² by its heat of solution (Radha et al., 2009), and 1.93 by that of adsorbing water (Drazin and Castro, 2015). r²SCAN+rVV10's shifts of the outer atoms, against 18 from diffraction on TiO2, Al2O3, MgO and ZnO: 64% off on average (our mark is 40%), and 12 are too large in size; 16 of 18 have the right sign. This missed our marks. A search with twice the effort, from another seed, found a lower form, by over 0.02 J/m², in 0 of 40 bare films that keep their phase. The largest gain was 0.00 J/m², or 0% of their mean surface energy. The records give the forms so found, but a film with no such start may have missed as much."], "members": [{"member": "HfO2", "note": "A film that we count as having left this phase is 0.19 J/m² lower in r²SCAN+rVV10. Any faces with which it leaves its phase are passed over, so its faces needn't be those that it has at other thicknesses. It was cut through a plane of cations, which left at least one face grooved or stepped, with its outer plane only partly filled. Its layers here are equal groups of cations in order of their heights as cut, and one may span two planes. At this strain one or both faces take another form than the unstrained film's, with nearly the same energy. That, and not the strain itself, is the main cause of the change in its levels.", "r²SCAN+rVV10": 699.4, "r²SCAN": 633.3, "PBEsol": 598.2, "LDA": 689.0, "one-shot HSE06": 608.6}, {"member": "ZrO2", "note": "A film that we count as having left this phase is 0.20 J/m² lower in r²SCAN+rVV10. Any faces with which it leaves its phase are passed over, so its faces needn't be those that it has at other thicknesses. It was cut through a plane of cations, which left at least one face grooved or stepped, with its outer plane only partly filled. Its layers here are equal groups of cations in order of their heights as cut, and one may span two planes.", "r²SCAN+rVV10": 641.1, "r²SCAN": 576.3, "PBEsol": 556.9, "LDA": 646.5, "one-shot HSE06": 573.8}, {"member": "Hf0.5Zr0.5O2", "note": "A film that we count as having left this phase is 0.21 J/m² lower in r²SCAN+rVV10. Any faces with which it leaves its phase are passed over, so its faces needn't be those that it has at other thicknesses. It was cut through a plane of cations, which left at least one face grooved or stepped, with its outer plane only partly filled. Its layers here are equal groups of cations in order of their heights as cut, and one may span two planes.", "r²SCAN+rVV10": 670.1, "r²SCAN": 603.2, "PBEsol": 575.4, "LDA": 666.6, "one-shot HSE06": 590.9}], "agreement": {"margin": 3.0, "all methods": {"on_each_member's_sign": {"agree": 3, "disagree": 0}, "on_each_pair's_order": {"agree": 3, "disagree": 0}}, "r²SCAN against r²SCAN+rVV10": {"on_each_member's_sign": {"agree": 3, "disagree": 0}, "on_each_pair's_order": {"agree": 3, "disagree": 0}, "mean_difference": -65.9, "mean_absolute_difference_as_percent_of_the_mean_size": 9.8, "mean_absolute_difference_in_changes_between_members_as_percent_of_their_mean_size": 3.6}, "PBEsol against r²SCAN+rVV10": {"on_each_member's_sign": {"agree": 3, "disagree": 0}, "on_each_pair's_order": {"agree": 3, "disagree": 0}, "mean_difference": -93.4, "mean_absolute_difference_as_percent_of_the_mean_size": 13.9, "mean_absolute_difference_in_changes_between_members_as_percent_of_their_mean_size": 29.2}, "LDA against r²SCAN+rVV10": {"on_each_member's_sign": {"agree": 3, "disagree": 0}, "on_each_pair's_order": {"agree": 3, "disagree": 0}, "mean_difference": -2.83, "mean_absolute_difference_as_percent_of_the_mean_size": 1.0, "mean_absolute_difference_in_changes_between_members_as_percent_of_their_mean_size": 27.1}, "one-shot HSE06 against r²SCAN+rVV10": {"on_each_member's_sign": {"agree": 3, "disagree": 0}, "on_each_pair's_order": {"agree": 3, "disagree": 0}, "mean_difference": -79.1, "mean_absolute_difference_as_percent_of_the_mean_size": 11.8, "mean_absolute_difference_in_changes_between_members_as_percent_of_their_mean_size": 40.3}}}, {"quantity": "the film's gap, in eV", "methods_and_checks": ["Single points, in VASP unless another code is named, on r²SCAN+rVV10 structures that the learned potential PET-MAD searched, at 0 K with static nuclei. One-shot HSE06 is HSE06's energy and levels on r²SCAN+rVV10's orbitals, without self-consistency. The crystals' ionisation energies in HSE06, one-shot or self-consistent, against 9 from photoemission on oxides and GaN: 7% off on average (our mark is 10%), and 3 are too large in size; the changes between them are 71% off (mark 50%), and 24 of 27 go the right way. This missed our marks. A search with twice the effort, from another seed, found a lower form, by over 0.02 J/m², in 0 of 40 bare films that keep their phase. The largest gain was 0.00 J/m², or 0% of their mean surface energy. The records give the forms so found, but a film with no such start may have missed as much. One-shot gaps are wider than self-consistent ones by 10% in TiO2, 32% in CeO2, and within 5% of them in our other compounds that had both."], "members": [{"member": "HfO2", "note": "A film that we count as having left this phase is 0.19 J/m² lower in r²SCAN+rVV10. Any faces with which it leaves its phase are passed over, so its faces needn't be those that it has at other thicknesses. It was cut through a plane of cations, which left at least one face grooved or stepped, with its outer plane only partly filled. Its layers here are equal groups of cations in order of their heights as cut, and one may span two planes. At this strain one or both faces take another form than the unstrained film's, with nearly the same energy. That, and not the strain itself, is the main cause of the change in its levels.", "r²SCAN+rVV10": 4.52, "one-shot HSE06": 5.7}, {"member": "ZrO2", "note": "A film that we count as having left this phase is 0.20 J/m² lower in r²SCAN+rVV10. Any faces with which it leaves its phase are passed over, so its faces needn't be those that it has at other thicknesses. It was cut through a plane of cations, which left at least one face grooved or stepped, with its outer plane only partly filled. Its layers here are equal groups of cations in order of their heights as cut, and one may span two planes.", "r²SCAN+rVV10": 3.68, "one-shot HSE06": 4.86}, {"member": "Hf0.5Zr0.5O2", "note": "A film that we count as having left this phase is 0.21 J/m² lower in r²SCAN+rVV10. Any faces with which it leaves its phase are passed over, so its faces needn't be those that it has at other thicknesses. It was cut through a plane of cations, which left at least one face grooved or stepped, with its outer plane only partly filled. Its layers here are equal groups of cations in order of their heights as cut, and one may span two planes.", "r²SCAN+rVV10": 3.77, "one-shot HSE06": 4.97}], "agreement": {"margin": 0.05, "one-shot HSE06 against r²SCAN+rVV10": {"on_each_member's_sign": {"agree": 3, "disagree": 0}, "on_each_pair's_order": {"agree": 3, "disagree": 0}, "mean_difference": 1.19, "mean_absolute_difference_as_percent_of_the_mean_size": 29.7, "mean_absolute_difference_in_changes_between_members_as_percent_of_their_mean_size": 2.4}}}, {"quantity": "the crystal's ionisation energy through the film's faces, as their mean, in eV", "methods_and_checks": ["Single points, in VASP unless another code is named, on r²SCAN+rVV10 structures that the learned potential PET-MAD searched, at 0 K with static nuclei. One-shot HSE06 is HSE06's energy and levels on r²SCAN+rVV10's orbitals, without self-consistency. The crystals' ionisation energies in HSE06, one-shot or self-consistent, against 9 from photoemission on oxides and GaN: 7% off on average (our mark is 10%), and 3 are too large in size; the changes between them are 71% off (mark 50%), and 24 of 27 go the right way. This missed our marks. A search with twice the effort, from another seed, found a lower form, by over 0.02 J/m², in 0 of 40 bare films that keep their phase. The largest gain was 0.00 J/m², or 0% of their mean surface energy. The records give the forms so found, but a film with no such start may have missed as much. One-shot gaps are wider than self-consistent ones by 10% in TiO2, 32% in CeO2, and within 5% of them in our other compounds that had both."], "members": [{"member": "HfO2", "note": "A film that we count as having left this phase is 0.19 J/m² lower in r²SCAN+rVV10. Any faces with which it leaves its phase are passed over, so its faces needn't be those that it has at other thicknesses. It was cut through a plane of cations, which left at least one face grooved or stepped, with its outer plane only partly filled. Its layers here are equal groups of cations in order of their heights as cut, and one may span two planes. At this strain one or both faces take another form than the unstrained film's, with nearly the same energy. That, and not the strain itself, is the main cause of the change in its levels.", "r²SCAN+rVV10": 6.6, "one-shot HSE06": 7.34}, {"member": "ZrO2", "note": "A film that we count as having left this phase is 0.20 J/m² lower in r²SCAN+rVV10. Any faces with which it leaves its phase are passed over, so its faces needn't be those that it has at other thicknesses. It was cut through a plane of cations, which left at least one face grooved or stepped, with its outer plane only partly filled. Its layers here are equal groups of cations in order of their heights as cut, and one may span two planes.", "r²SCAN+rVV10": 7.67, "one-shot HSE06": 8.41}, {"member": "Hf0.5Zr0.5O2", "note": "A film that we count as having left this phase is 0.21 J/m² lower in r²SCAN+rVV10. Any faces with which it leaves its phase are passed over, so its faces needn't be those that it has at other thicknesses. It was cut through a plane of cations, which left at least one face grooved or stepped, with its outer plane only partly filled. Its layers here are equal groups of cations in order of their heights as cut, and one may span two planes.", "r²SCAN+rVV10": 7.71, "one-shot HSE06": 8.45}], "agreement": {"margin": 0.05, "one-shot HSE06 against r²SCAN+rVV10": {"on_each_member's_sign": {"agree": 3, "disagree": 0}, "on_each_pair's_order": {"agree": 2, "disagree": 0, "too_close_to_tell": 1}, "mean_difference": 0.74, "mean_absolute_difference_as_percent_of_the_mean_size": 10.1, "mean_absolute_difference_in_changes_between_members_as_percent_of_their_mean_size": 0.0}}}, {"quantity": "the mean surface stress, in N/m", "methods_and_checks": ["Single points, in VASP unless another code is named, on r²SCAN+rVV10 structures that the learned potential PET-MAD searched, at 0 K with static nuclei. One-shot HSE06 is HSE06's energy and levels on r²SCAN+rVV10's orbitals, without self-consistency. It hasn't been checked against measurements. A search with twice the effort, from another seed, found a lower form, by over 0.02 J/m², in 0 of 40 bare films that keep their phase. The largest gain was 0.00 J/m², or 0% of their mean surface energy. The records give the forms so found, but a film with no such start may have missed as much."], "members": [{"member": "HfO2", "note": "A film that we count as having left this phase is 0.19 J/m² lower in r²SCAN+rVV10. Any faces with which it leaves its phase are passed over, so its faces needn't be those that it has at other thicknesses. It was cut through a plane of cations, which left at least one face grooved or stepped, with its outer plane only partly filled. Its layers here are equal groups of cations in order of their heights as cut, and one may span two planes. At this strain one or both faces take another form than the unstrained film's, with nearly the same energy. That, and not the strain itself, is the main cause of the change in its levels.", "r²SCAN+rVV10": -1.82}, {"member": "ZrO2", "note": "A film that we count as having left this phase is 0.20 J/m² lower in r²SCAN+rVV10. Any faces with which it leaves its phase are passed over, so its faces needn't be those that it has at other thicknesses. It was cut through a plane of cations, which left at least one face grooved or stepped, with its outer plane only partly filled. Its layers here are equal groups of cations in order of their heights as cut, and one may span two planes.", "r²SCAN+rVV10": -1.11}, {"member": "Hf0.5Zr0.5O2", "note": "A film that we count as having left this phase is 0.21 J/m² lower in r²SCAN+rVV10. Any faces with which it leaves its phase are passed over, so its faces needn't be those that it has at other thicknesses. It was cut through a plane of cations, which left at least one face grooved or stepped, with its outer plane only partly filled. Its layers here are equal groups of cations in order of their heights as cut, and one may span two planes.", "r²SCAN+rVV10": -1.19}]}]}